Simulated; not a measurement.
{"series": "CN* → C* + N* on Ru(0001)", "what_changes": "the layer that covers the face", "about": "These values are gathered from the members' own records, and the series may have further members that aren't given here. A pair of members is compared in the methods that have both. The methods disagree on it if two put it in opposite orders, each by more than any stated margin, and it's otherwise too close to tell if one is within that margin. Signs are counted likewise. A percentage is null where the mean size is within the margin. Agreement between methods doesn't show that they're right.", "quantities": [{"quantity": "the top above the reactants, in eV", "methods_and_checks": ["Plane-wave PAW DFT. rev-vdW-DF2 made the structures and vibrations, from starts that learned potentials proposed, and r²SCAN+rVV10, optB88-vdW and RPBE are single points on those structures. optB88-vdW is close kin to rev-vdW-DF2, so their agreement shows little. RPBE has no dispersion, so it binds large fragments too weakly, to the slab and to each other. A star marks what is adsorbed. Energies are electronic, with no zero-point energy unless they say so. PET-MAD ran with D3 dispersion. A covered cell keeps its whole layer, and no barrier to getting through that is counted. Against 15 barriers of small molecules on Ru, Rh, Ir and NiAl, derived from measurements (three are those of functionals that match molecular beams, one of them RPBE), the mean absolute error was 0.41 eV (46% of the mean size) in rev-vdW-DF2, 0.50 (55%) in r²SCAN+rVV10, 0.35 (39%) in optB88-vdW and 0.16 (18%) in RPBE. On average rev-vdW-DF2 put the 7 from the gas 0.56 eV (77%) too low, the 5 splittings on the surface 0.29 eV (31%) too low and the 3 recombinations 0.28 eV (22%) too high. In rev-vdW-DF2, 29 differences between them of over 0.2 eV (0.87 on average) were 58% off, and 86% had the right sign. So rev-vdW-DF2 missed our pass mark (0.2 eV and 25%, with differences under 50% off and 85% right in sign). RPBE met it. Trends between faces are barely tested. No measured case had a halogen, a precursor or a large ligand, or was on Mo or a silicide. That check is of clean faces. Among spectators only two values were checked, water's binding among O on Ru and CO's barrier to burning among O on Rh (with 0.44 of a layer, against the measured 0.5), and the mean absolute error was 0.18 eV (20% of the mean size) in rev-vdW-DF2, 0.33 (37%) in r²SCAN+rVV10, 0.18 (21%) in optB88-vdW and 0.27 (30%) in RPBE. These are too few for a pass."], "members": [{"member": "none", "rev-vdW-DF2": 1.36, "r²SCAN+rVV10": 1.47, "optB88-vdW": 1.42, "RPBE": 1.45}, {"member": "CN*, 4 in the cell, or 3.9 a nm²", "rev-vdW-DF2": 1.5, "r²SCAN+rVV10": 1.55, "optB88-vdW": 1.62, "RPBE": 1.66}, {"member": "N*, 6 in the cell, or 5.9 a nm²", "rev-vdW-DF2": 2.28, "r²SCAN+rVV10": 2.48, "optB88-vdW": 2.35, "RPBE": 2.36}], "agreement": {"margin": 0.05, "all methods but RPBE": {"on_each_member's_sign": {"agree": 3, "disagree": 0}, "on_each_pair's_order": {"agree": 3, "disagree": 0}}, "all methods": {"on_each_member's_sign": {"agree": 3, "disagree": 0}, "on_each_pair's_order": {"agree": 3, "disagree": 0}}, "r²SCAN+rVV10 against rev-vdW-DF2": {"on_each_member's_sign": {"agree": 3, "disagree": 0}, "on_each_pair's_order": {"agree": 3, "disagree": 0}, "mean_difference": 0.12, "mean_absolute_difference_as_percent_of_the_mean_size": 7.0, "mean_absolute_difference_in_changes_between_members_as_percent_of_their_mean_size": 16.3}, "optB88-vdW against rev-vdW-DF2": {"on_each_member's_sign": {"agree": 3, "disagree": 0}, "on_each_pair's_order": {"agree": 3, "disagree": 0}, "mean_difference": 0.0833, "mean_absolute_difference_as_percent_of_the_mean_size": 4.9, "mean_absolute_difference_in_changes_between_members_as_percent_of_their_mean_size": 6.5}, "RPBE against rev-vdW-DF2": {"on_each_member's_sign": {"agree": 3, "disagree": 0}, "on_each_pair's_order": {"agree": 3, "disagree": 0}, "mean_difference": 0.11, "mean_absolute_difference_as_percent_of_the_mean_size": 6.4, "mean_absolute_difference_in_changes_between_members_as_percent_of_their_mean_size": 8.7}}}]}